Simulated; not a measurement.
{"material": "amorphous Hf₂Y₂O₇ on Ga₂AsSb", "family": "amorphous insulators on silicon, germanium and other cubic channels", "design": {"channel": "Ga2AsSb", "host": "Y", "guest": "Hf", "share": 0.5, "nitrogen": 0}, "what": "one periodic stack of amorphous Hf₂Y₂O₇ and Ga₂AsSb(001), with two interfaces", "formula": "Ga48Hf24Y24As20O96Sb20", "method": "A stack is periodic, with two abrupt interfaces on Ga₂AsSb(001), and has no native oxide, interlayer, hydrogen or fixed charge. Both of the channel's faces end in Ga. The insulator has just enough extra anions to take the electrons of the faces' cut bonds. The channel is an unstrained, ordered cell of eight atoms, and not a random alloy. The insulator was melted and quenched between the faces by the learned potential PET-MAD, with every mass set to 25 u, under restraints that keep the channel whole, its back bonds free of anions, the anions apart and the film unpolarised. Then r²SCAN relaxed it for up to about eight steps at one k-point, with the channel's inner planes held, and lined up the two sides by the potentials at their atoms. The insulator's edges are medians over 6 cells of the glass alone, which PET-MAD quenched and r²SCAN relaxed. They are from PBE0 with 1/ε∞ of exact exchange, in one snapshot of PET-MAD's zero-point and 300 K vibrations. The channel's edges are HSE06's at r²SCAN's lattice, with the valence edge raised as spin–orbit coupling raises r²SCAN's. The code is our DFT code, but for the channel's lattice and spin–orbit shift and the glass's ε∞, which are VASP's.", "check_against_measurements": {"summary": "This method failed its check, against internal photoemission from one group on 12 channels and photoemission from seven groups on silicon. Between channels, a change in the insulator's conduction edge over the channel's valence edge was 0.68 eV off (root mean square), where 0.5 was allowed and predicting no change gives 0.70. A change of insulator was 0.69 eV off for electrons, against 0.64, and 0.87 for holes, against 0.92. Without silica, both were about twice as far off as predicting no change. Against internal photoemission, the conduction edges of insulators other than silica lay 0.5 eV too low on silicon, on average, and 0.5 eV too high on germanium. Barriers for holes were 0.7 eV too high on average, and Al₂O₃'s and HfO₂'s on silicon 0.9 to 2.3 eV too high. Nine of the alloy channels weren't compared, SiGe among them. The channel's gap, which the barrier for electrons subtracts, is unchecked, as are the density, the permittivity and the bonds.", "properties": {}}, "caveats": ["The potential feels no long-range field, and it sets where the ions near the interface end up, and so the interface's dipole. Melting eight pairs again in r²SCAN moved their mean barriers by up to 0.7 eV, and the standard errors leave that out.", "A stack has a gap if r²SCAN gives it over 0.3 eV at its one k-point. The others are averaged in, and the mean is unsound if they are the majority.", "By our own rule, a cell is partly crystallised if its cations' strongest Bragg peak is over half a perfect crystal's. Glassy ones have 0.15 to 0.4 of it, and some lie between.", "The hybrid's gaps of these glasses can miss those of real films by about 2 eV either way. Silica's is 9.9 eV against a measured 8.9 (Afanas'ev and Stesmans, 2000)."], "this_stack": {"electron_barrier_ev": 3.007, "hole_barrier_ev": 2.773, "r2scan_gap_at_one_k_point_ev": 1.256}, "mean_of_all_stacks": {"electron_barrier_ev": 2.508, "hole_barrier_ev": 3.271, "percent_with_a_gap": 100.0}, "partly_crystallised": false, "strongest_bragg_peak_of_the_cations": 0.273, "mean_atom_of_the_channel_faces": {"bonds_to_insulator_anions": 1.875, "bonds_to_insulator_cations": 0.0, "bonds_along_the_face": 0.0, "share_with_under_four_bonds": 0.125}, "largest_force_left_ev_angstrom": 0.107, "quench_ps": 14.1, "structure_from_learned_potential": {"lattice_angstrom": [[11.814, 0.0, 0.0], [0.0, 11.814, 0.0], [0.0, 0.0, 31.405]], "sites_fractional": [["Ga", 0.0276, 0.0183, 0.4671], ["Ga", 0.2255, 0.2296, 0.4787], ["Ga", 0.0788, 0.5369, 0.474], ["Ga", 0.2357, 0.7577, 0.4727], ["Ga", 0.5505, 0.0232, 0.4582], ["Ga", 0.7123, 0.2514, 0.4729], ["Ga", 0.5256, 0.5301, 0.4803], ["Ga", 0.7461, 0.7252, 0.4672], ["As", 0.144, 0.3787, 0.4258], ["Sb", 0.3739, 0.1265, 0.4273], ["As", 0.1322, 0.8836, 0.4219], ["Sb", 0.3755, 0.6272, 0.428], ["As", 0.615, 0.3858, 0.4262], ["Sb", 0.8717, 0.1379, 0.4278], ["As", 0.6405, 0.8673, 0.4218], ["Sb", 0.8909, 0.6044, 0.4266], ["Ga", 0.011, 0.2566, 0.3791], ["Ga", 0.2456, 0.0041, 0.3754], ["Ga", 0.0093, 0.7496, 0.3784], ["Ga", 0.2492, 0.5037, 0.3765], ["Ga", 0.5076, 0.2536, 0.3778], ["Ga", 0.7499, 0.0083, 0.3765], ["Ga", 0.5076, 0.7487, 0.3774], ["Ga", 0.7427, 0.4979, 0.3775], ["As", 0.125, 0.125, 0.3291], ["Sb", 0.375, 0.375, 0.3291], ["As", 0.125, 0.625, 0.3291], ["Sb", 0.375, 0.875, 0.3291], ["As", 0.625, 0.125, 0.3291], ["Sb", 0.875, 0.375, 0.3291], ["As", 0.625, 0.625, 0.3291], ["Sb", 0.875, 0.875, 0.3291], ["Ga", 0.0087, 0.0, 0.2821], ["Ga", 0.2413, 0.25, 0.2821], ["Ga", 0.0087, 0.5, 0.2821], ["Ga", 0.2413, 0.75, 0.2821], ["Ga", 0.5087, 0.0, 0.2821], ["Ga", 0.7413, 0.25, 0.2821], ["Ga", 0.5087, 0.5, 0.2821], ["Ga", 0.7413, 0.75, 0.2821], ["As", 0.125, 0.375, 0.2351], ["Sb", 0.375, 0.125, 0.2351], ["As", 0.125, 0.875, 0.2351], ["Sb", 0.375, 0.625, 0.2351], ["As", 0.625, 0.375, 0.2351], ["Sb", 0.875, 0.125, 0.2351], ["As", 0.625, 0.875, 0.2351], ["Sb", 0.875, 0.625, 0.2351], ["Ga", 0.0087, 0.25, 0.1881], ["Ga", 0.2413, 0.0, 0.1881], ["Ga", 0.0087, 0.75, 0.1881], ["Ga", 0.2413, 0.5, 0.1881], ["Ga", 0.5087, 0.25, 0.1881], ["Ga", 0.7413, 0.0, 0.1881], ["Ga", 0.5087, 0.75, 0.1881], ["Ga", 0.7413, 0.5, 0.1881], ["As", 0.125, 0.125, 0.1411], ["Sb", 0.375, 0.375, 0.1411], ["As", 0.125, 0.625, 0.1411], ["Sb", 0.375, 0.875, 0.1411], ["As", 0.625, 0.125, 0.1411], ["Sb", 0.875, 0.375, 0.1411], ["As", 0.625, 0.625, 0.1411], ["Sb", 0.875, 0.875, 0.1411], ["Ga", 0.0028, 0.0075, 0.0948], ["Ga", 0.2425, 0.2494, 0.0924], ["Ga", 0.0119, 0.502, 0.0928], ["Ga", 0.2395, 0.7509, 0.0919], ["Ga", 0.5061, 0.0029, 0.0947], ["Ga", 0.733, 0.2561, 0.0943], ["Ga", 0.4989, 0.508, 0.0933], ["Ga", 0.7467, 0.7448, 0.0941], ["As", 0.1327, 0.383, 0.0452], ["Sb", 0.3771, 0.1231, 0.0451], ["As", 0.1216, 0.8884, 0.0478], ["Sb", 0.3569, 0.6146, 0.0394], ["As", 0.6183, 0.3849, 0.0469], ["Sb", 0.863, 0.131, 0.0479], ["As", 0.6274, 0.8797, 0.0499], ["Sb", 0.8781, 0.6228, 0.0438], ["Ga", 0.009, 0.2534, 0.0072], ["Ga", 0.2076, 0.0358, 0.9998], ["Ga", 0.9819, 0.7888, 0.0048], ["Ga", 0.2703, 0.4465, 0.9845], ["Ga", 0.4946, 0.2731, 0.0001], ["Ga", 0.7598, 0.9791, 0.0015], ["Ga", 0.5307, 0.7267, 0.0147], ["Ga", 0.7164, 0.5228, 0.9998], ["Hf", 0.8661, 0.8986, 0.9144], ["O", 0.7202, 0.577, 0.6803], ["O", 0.6318, 0.6394, 0.4958], ["O", 0.0426, 0.2649, 0.7327], ["O", 0.9951, 0.6156, 0.5945], ["O", 0.6029, 0.4826, 0.7371], ["O", 0.7965, 0.9361, 0.858], ["O", 0.2117, 0.044, 0.5786], ["Hf", 0.1131, 0.7018, 0.8202], ["O", 0.5794, 0.8056, 0.8907], ["O", 0.6764, 0.6403, 0.8388], ["Y", 0.0601, 0.1691, 0.9135], ["O", 0.7293, 0.2759, 0.6189], ["Hf", 0.7243, 0.8624, 0.7198], ["O", 0.9892, 0.5883, 0.8406], ["O", 0.2101, 0.2772, 0.898], ["O", 0.9952, 0.8178, 0.8646], ["Hf", 0.4957, 0.3434, 0.7348], ["Hf", 0.0207, 0.2341, 0.7968], ["Hf", 0.5249, 0.9005, 0.6367], ["Y", 0.858, 0.6578, 0.6459], ["O", 0.3654, 0.3273, 0.9732], ["O", 0.6096, 0.7676, 0.7527], ["O", 0.5233, 0.7759, 0.5866], ["Hf", 0.3191, 0.6045, 0.8899], ["Y", 0.8235, 0.5748, 0.8091], ["O", 0.8719, 0.4801, 0.7505], ["O", 0.8516, 0.2401, 0.7897], ["O", 0.638, 0.1115, 0.4927], ["O", 0.4881, 0.1699, 0.7253], ["O", 0.1921, 0.769, 0.6631], ["Y", 0.0461, 0.1063, 0.5619], ["Y", 0.9255, 0.4744, 0.5552], ["Hf", 0.3496, 0.7508, 0.5759], ["Y", 0.6912, 0.1309, 0.5627], ["Y", 0.6595, 0.8128, 0.8246], ["O", 0.9874, 0.0558, 0.7845], ["O", 0.2191, 0.1078, 0.7371], ["O", 0.2534, 0.8513, 0.7498], ["Y", 0.0452, 0.4628, 0.7151], ["O", 0.2437, 0.0185, 0.9424], ["O", 0.6529, 0.9892, 0.6071], ["O", 0.1282, 0.6087, 0.7643], ["Hf", 0.9022, 0.2532, 0.6311], ["Y", 0.8489, 0.96, 0.6347], ["O", 0.5863, 0.2858, 0.7883], ["Hf", 0.0945, 0.1269, 0.691], ["Y", 0.1947, 0.9944, 0.793], ["Hf", 0.4143, 0.8236, 0.7591], ["O", 0.6122, 0.1145, 0.8434], ["O", 0.4515, 0.9034, 0.7029], ["O", 0.1065, 0.6846, 0.4926], ["O", 0.1036, 0.1417, 0.4922], ["Hf", 0.8449, 0.3722, 0.9137], ["O", 0.6242, 0.7857, 0.6703], ["Hf", 0.7619, 0.4292, 0.7082], ["Y", 0.6192, 0.3912, 0.5755], ["O", 0.7247, 0.3093, 0.5275], ["Hf", 0.6283, 0.1029, 0.909], ["O", 0.9098, 0.1213, 0.6795], ["O", 0.737, 0.4708, 0.946], ["O", 0.3551, 0.4371, 0.7219], ["O", 0.8665, 0.8179, 0.6909], ["O", 0.0628, 0.8419, 0.7873], ["O", 0.7025, 0.0116, 0.6909], ["O", 0.3739, 0.2934, 0.7839], ["Hf", 0.9736, 0.661, 0.9045], ["Y", 0.356, 0.1674, 0.9249], ["O", 0.3355, 0.7849, 0.516], ["O", 0.1138, 0.1537, 0.985], ["O", 0.819, 0.7637, 0.5166], ["O", 0.9888, 0.9609, 0.5186], ["O", 0.1006, 0.4681, 0.5261], ["Y", 0.5998, 0.1838, 0.6588], ["O", 0.8642, 0.1083, 0.5909], ["Hf", 0.1799, 0.9264, 0.6267], ["O", 0.9584, 0.3158, 0.5769], ["O", 0.4192, 0.6577, 0.7441], ["O", 0.4694, 0.5871, 0.6574], ["Y", 0.6877, 0.7095, 0.5616], ["O", 0.7318, 0.0007, 0.9425], ["Hf", 0.4261, 0.8752, 0.8789], ["O", 0.1891, 0.4979, 0.6662], ["O", 0.7411, 0.2329, 0.9014], ["O", 0.0397, 0.7608, 0.9512], ["Y", 0.3441, 0.1672, 0.5971], ["Y", 0.7219, 0.2762, 0.8325], ["Hf", 0.1413, 0.6361, 0.6297], ["O", 0.1426, 0.665, 0.885], ["O", 0.0168, 0.6324, 0.6809], ["O", 0.4977, 0.3453, 0.6686], ["O", 0.6261, 0.6457, 0.9825], ["O", 0.0181, 0.9352, 0.6025], ["O", 0.9674, 0.4999, 0.9212], ["O", 0.3561, 0.883, 0.6163], ["Y", 0.987, 0.8004, 0.5515], ["Y", 0.1603, 0.8696, 0.9086], ["O", 0.287, 0.2615, 0.5306], ["Y", 0.1017, 0.4403, 0.8776], ["O", 0.2596, 0.9242, 0.8545], ["O", 0.3331, 0.7696, 0.914], ["O", 0.3248, 0.3534, 0.6088], ["O", 0.9475, 0.281, 0.9544], ["Hf", 0.3589, 0.461, 0.657], ["O", 0.1722, 0.7772, 0.5836], ["O", 0.9006, 0.4013, 0.6692], ["O", 0.395, 0.1898, 0.8566], ["O", 0.4756, 0.8468, 0.8183], ["O", 0.0035, 0.9959, 0.9138], ["O", 0.4605, 0.0669, 0.6481], ["O", 0.1544, 0.1571, 0.8284], ["O", 0.8705, 0.882, 0.9835], ["O", 0.7856, 0.4362, 0.8575], ["O", 0.1246, 0.3722, 0.8059], ["O", 0.9769, 0.2925, 0.8683], ["Hf", 0.565, 0.6368, 0.7049], ["O", 0.2942, 0.59, 0.5966], ["O", 0.2845, 0.6774, 0.8253], ["O", 0.2502, 0.0776, 0.659], ["O", 0.8272, 0.7922, 0.6004], ["O", 0.2303, 0.511, 0.9346], ["O", 0.2866, 0.4624, 0.848], ["O", 0.0716, 0.1999, 0.6339], ["O", 0.0786, 0.9569, 0.6842], ["Hf", 0.3685, 0.0561, 0.7078], ["O", 0.4781, 0.4719, 0.5326], ["Y", 0.8117, 0.1241, 0.7371], ["O", 0.8216, 0.7295, 0.9126], ["O", 0.4741, 0.0194, 0.9068], ["Hf", 0.2671, 0.29, 0.8334], ["Hf", 0.9093, 0.9078, 0.8091], ["Y", 0.0824, 0.79, 0.717], ["O", 0.751, 0.5407, 0.5815], ["Y", 0.2998, 0.5401, 0.7782], ["O", 0.8383, 0.7607, 0.7916], ["O", 0.5398, 0.1955, 0.9512], ["O", 0.706, 0.269, 0.711], ["O", 0.4723, 0.5673, 0.9017], ["Hf", 0.4813, 0.1537, 0.8028], ["O", 0.3963, 0.021, 0.7765], ["Y", 0.2888, 0.4367, 0.5492], ["O", 0.5345, 0.2162, 0.585], ["O", 0.7703, 0.9619, 0.7711], ["Y", 0.6391, 0.6299, 0.9065]]}, "structure_after_r2scan": {"lattice_angstrom": [[11.814, 0.0, 0.0], [0.0, 11.814, 0.0], [0.0, 0.0, 31.405]], "sites_fractional": [["Ga", 0.0236, 0.0131, 0.4665], ["Ga", 0.2222, 0.2239, 0.4788], ["Ga", 0.0756, 0.5337, 0.4738], ["Ga", 0.2324, 0.7545, 0.4723], ["Ga", 0.5477, 0.0174, 0.457], ["Ga", 0.7094, 0.2465, 0.4718], ["Ga", 0.523, 0.5268, 0.4798], ["Ga", 0.7444, 0.7211, 0.4671], ["As", 0.1434, 0.3769, 0.4257], ["Sb", 0.3721, 0.1235, 0.4273], ["As", 0.1307, 0.8814, 0.4213], ["Sb", 0.3735, 0.6257, 0.4278], ["As", 0.6132, 0.3834, 0.4256], ["Sb", 0.8703, 0.1357, 0.4274], ["As", 0.6401, 0.8644, 0.4207], ["Sb", 0.8889, 0.6023, 0.4259], ["Ga", 0.0105, 0.2559, 0.3793], ["Ga", 0.2444, 0.0026, 0.3752], ["Ga", 0.0084, 0.7477, 0.3784], ["Ga", 0.2483, 0.5021, 0.3765], ["Ga", 0.5056, 0.2514, 0.3779], ["Ga", 0.7487, 0.0075, 0.3762], ["Ga", 0.5061, 0.747, 0.3772], ["Ga", 0.7408, 0.4957, 0.3772], ["As", 0.125, 0.125, 0.3291], ["Sb", 0.375, 0.375, 0.3291], ["As", 0.125, 0.625, 0.3291], ["Sb", 0.375, 0.875, 0.3291], ["As", 0.625, 0.125, 0.3291], ["Sb", 0.875, 0.375, 0.3291], ["As", 0.625, 0.625, 0.3291], ["Sb", 0.875, 0.875, 0.3291], ["Ga", 0.0087, 0.0, 0.2821], ["Ga", 0.2413, 0.25, 0.2821], ["Ga", 0.0087, 0.5, 0.2821], ["Ga", 0.2413, 0.75, 0.2821], ["Ga", 0.5087, 0.0, 0.2821], ["Ga", 0.7413, 0.25, 0.2821], ["Ga", 0.5087, 0.5, 0.2821], ["Ga", 0.7413, 0.75, 0.2821], ["As", 0.125, 0.375, 0.2351], ["Sb", 0.375, 0.125, 0.2351], ["As", 0.125, 0.875, 0.2351], ["Sb", 0.375, 0.625, 0.2351], ["As", 0.625, 0.375, 0.2351], ["Sb", 0.875, 0.125, 0.2351], ["As", 0.625, 0.875, 0.2351], ["Sb", 0.875, 0.625, 0.2351], ["Ga", 0.0087, 0.25, 0.1881], ["Ga", 0.2413, 0.0, 0.1881], ["Ga", 0.0087, 0.75, 0.1881], ["Ga", 0.2413, 0.5, 0.1881], ["Ga", 0.5087, 0.25, 0.1881], ["Ga", 0.7413, 0.0, 0.1881], ["Ga", 0.5087, 0.75, 0.1881], ["Ga", 0.7413, 0.5, 0.1881], ["As", 0.125, 0.125, 0.1411], ["Sb", 0.375, 0.375, 0.1411], ["As", 0.125, 0.625, 0.1411], ["Sb", 0.375, 0.875, 0.1411], ["As", 0.625, 0.125, 0.1411], ["Sb", 0.875, 0.375, 0.1411], ["As", 0.625, 0.625, 0.1411], ["Sb", 0.875, 0.875, 0.1411], ["Ga", 0.0024, 0.0074, 0.0944], ["Ga", 0.2424, 0.2489, 0.0923], ["Ga", 0.0121, 0.5012, 0.0926], ["Ga", 0.2394, 0.7501, 0.0915], ["Ga", 0.5061, 0.0023, 0.0945], ["Ga", 0.7333, 0.255, 0.094], ["Ga", 0.4989, 0.5071, 0.0926], ["Ga", 0.7467, 0.7438, 0.094], ["As", 0.132, 0.3809, 0.0447], ["Sb", 0.3763, 0.1217, 0.0446], ["As", 0.1211, 0.8871, 0.0469], ["Sb", 0.3555, 0.6127, 0.0385], ["As", 0.617, 0.3822, 0.0463], ["Sb", 0.8615, 0.1288, 0.0469], ["As", 0.6267, 0.8775, 0.0496], ["Sb", 0.8763, 0.6201, 0.0434], ["Ga", 0.0083, 0.2511, 0.0063], ["Ga", 0.2072, 0.034, 0.999], ["Ga", 0.9806, 0.7852, 0.0043], ["Ga", 0.2688, 0.4427, 0.9833], ["Ga", 0.4927, 0.2706, 0.9988], ["Ga", 0.7588, 0.9747, 0.0007], ["Ga", 0.5299, 0.7248, 0.0138], ["Ga", 0.7149, 0.5193, 0.9992], ["Hf", 0.8645, 0.8919, 0.9141], ["O", 0.7185, 0.5691, 0.6792], ["O", 0.6286, 0.6369, 0.4947], ["O", 0.0403, 0.257, 0.7319], ["O", 0.9925, 0.6092, 0.5946], ["O", 0.602, 0.4761, 0.7363], ["O", 0.7934, 0.9303, 0.8578], ["O", 0.2107, 0.0349, 0.5773], ["Hf", 0.116, 0.6995, 0.8198], ["O", 0.5761, 0.7983, 0.8909], ["O", 0.6744, 0.6344, 0.8381], ["Y", 0.0584, 0.1628, 0.9131], ["O", 0.7265, 0.2672, 0.6169], ["Hf", 0.7239, 0.8564, 0.7203], ["O", 0.9897, 0.5863, 0.8393], ["O", 0.2078, 0.271, 0.8967], ["O", 0.9909, 0.8132, 0.8638], ["Hf", 0.4947, 0.3368, 0.7337], ["Hf", 0.0178, 0.2278, 0.7966], ["Hf", 0.5227, 0.8922, 0.6363], ["Y", 0.8568, 0.6533, 0.6467], ["O", 0.3637, 0.3242, 0.9718], ["O", 0.6062, 0.7643, 0.7526], ["O", 0.5198, 0.7674, 0.5862], ["Hf", 0.3168, 0.5984, 0.8895], ["Y", 0.8227, 0.5709, 0.8085], ["O", 0.8711, 0.476, 0.75], ["O", 0.8486, 0.2355, 0.7883], ["O", 0.6369, 0.1058, 0.4904], ["O", 0.4847, 0.1639, 0.7235], ["O", 0.191, 0.7612, 0.6627], ["Y", 0.0443, 0.0977, 0.5618], ["Y", 0.923, 0.4692, 0.5553], ["Hf", 0.3466, 0.7434, 0.5758], ["Y", 0.6889, 0.1242, 0.5617], ["Y", 0.6566, 0.8079, 0.8251], ["O", 0.9841, 0.0498, 0.7846], ["O", 0.2172, 0.0985, 0.7357], ["O", 0.2518, 0.8407, 0.7504], ["Y", 0.0443, 0.4555, 0.7156], ["O", 0.2414, 0.0146, 0.9415], ["O", 0.6501, 0.9801, 0.6053], ["O", 0.1296, 0.6043, 0.7643], ["Hf", 0.8994, 0.2457, 0.6302], ["Y", 0.8437, 0.9535, 0.6339], ["O", 0.5872, 0.2748, 0.7861], ["Hf", 0.0926, 0.1198, 0.6898], ["Y", 0.1921, 0.987, 0.7923], ["Hf", 0.4141, 0.8179, 0.7593], ["O", 0.6091, 0.1087, 0.8432], ["O", 0.4475, 0.8952, 0.7019], ["O", 0.101, 0.6828, 0.4907], ["O", 0.0989, 0.1375, 0.4909], ["Hf", 0.8424, 0.3671, 0.913], ["O", 0.6243, 0.7787, 0.67], ["Hf", 0.7613, 0.4232, 0.7078], ["Y", 0.6159, 0.3836, 0.5745], ["O", 0.7194, 0.3027, 0.5261], ["Hf", 0.6263, 0.0979, 0.9085], ["O", 0.9083, 0.1138, 0.6782], ["O", 0.7345, 0.4653, 0.9456], ["O", 0.3533, 0.4304, 0.7211], ["O", 0.8653, 0.8123, 0.6904], ["O", 0.059, 0.8361, 0.7864], ["O", 0.7021, 0.004, 0.6898], ["O", 0.3742, 0.2878, 0.7833], ["Hf", 0.9724, 0.656, 0.9031], ["Y", 0.3542, 0.1628, 0.924], ["O", 0.3319, 0.7777, 0.5159], ["O", 0.1137, 0.1519, 0.9842], ["O", 0.8159, 0.7589, 0.5164], ["O", 0.9896, 0.9527, 0.5176], ["O", 0.0992, 0.4645, 0.5254], ["Y", 0.5965, 0.1776, 0.6577], ["O", 0.8614, 0.1013, 0.5898], ["Hf", 0.1783, 0.9198, 0.6262], ["O", 0.9541, 0.3097, 0.576], ["O", 0.4188, 0.6517, 0.744], ["O", 0.467, 0.5817, 0.6577], ["Y", 0.6856, 0.7028, 0.562], ["O", 0.7298, 0.9958, 0.9418], ["Hf", 0.424, 0.8693, 0.8793], ["O", 0.1862, 0.4891, 0.6656], ["O", 0.739, 0.2279, 0.9007], ["O", 0.0354, 0.7568, 0.9504], ["Y", 0.3416, 0.16, 0.5966], ["Y", 0.7198, 0.2707, 0.8318], ["Hf", 0.139, 0.6286, 0.6299], ["O", 0.1418, 0.6645, 0.8845], ["O", 0.0161, 0.6252, 0.6809], ["O", 0.496, 0.3397, 0.6675], ["O", 0.6251, 0.6422, 0.9821], ["O", 0.0158, 0.9296, 0.6022], ["O", 0.9651, 0.4946, 0.9188], ["O", 0.3534, 0.8754, 0.616], ["Y", 0.9844, 0.794, 0.5518], ["Y", 0.1587, 0.8633, 0.9092], ["O", 0.2824, 0.2548, 0.5306], ["Y", 0.0996, 0.4326, 0.8761], ["O", 0.2546, 0.9128, 0.8536], ["O", 0.3313, 0.7635, 0.9144], ["O", 0.3246, 0.3468, 0.6081], ["O", 0.9471, 0.277, 0.9532], ["Hf", 0.3572, 0.4551, 0.6566], ["O", 0.1692, 0.7695, 0.5835], ["O", 0.899, 0.3942, 0.6685], ["O", 0.391, 0.1806, 0.8552], ["O", 0.4743, 0.8444, 0.8187], ["O", 0.0014, 0.9899, 0.9132], ["O", 0.4589, 0.0584, 0.647], ["O", 0.1542, 0.1511, 0.8263], ["O", 0.8682, 0.8768, 0.9829], ["O", 0.7861, 0.4305, 0.8563], ["O", 0.1222, 0.3659, 0.8045], ["O", 0.9751, 0.2848, 0.867], ["Hf", 0.5635, 0.6309, 0.7048], ["O", 0.2923, 0.5824, 0.5966], ["O", 0.2872, 0.6709, 0.8254], ["O", 0.2485, 0.0725, 0.6576], ["O", 0.8259, 0.7848, 0.6], ["O", 0.2258, 0.5043, 0.9332], ["O", 0.2832, 0.4564, 0.8472], ["O", 0.0691, 0.1911, 0.632], ["O", 0.0793, 0.9497, 0.6838], ["Hf", 0.3669, 0.0487, 0.7067], ["O", 0.4752, 0.4648, 0.5311], ["Y", 0.8094, 0.1196, 0.736], ["O", 0.8193, 0.7227, 0.911], ["O", 0.4717, 0.0138, 0.907], ["Hf", 0.2657, 0.2837, 0.8324], ["Hf", 0.9058, 0.9026, 0.8087], ["Y", 0.0817, 0.7823, 0.7169], ["O", 0.7474, 0.5327, 0.5794], ["Y", 0.3004, 0.5341, 0.778], ["O", 0.8324, 0.7579, 0.789], ["O", 0.5377, 0.1933, 0.9497], ["O", 0.7045, 0.2632, 0.7089], ["O", 0.4703, 0.5593, 0.9011], ["Hf", 0.4795, 0.1464, 0.8018], ["O", 0.3949, 0.0136, 0.7748], ["Y", 0.2869, 0.4302, 0.549], ["O", 0.532, 0.208, 0.5838], ["O", 0.7674, 0.9596, 0.7706], ["Y", 0.6372, 0.623, 0.906]]}, "definitions": "The barrier for holes is the channel's valence edge less the insulator's, and that for electrons is the insulator's conduction edge less the channel's. By our own rule, the glass's valence edge passes over one filled level for every 20 anions, which in oxides usually puts it 0.2 to 0.7 eV under the highest, and with nitrogen can put it further. Its conduction edge passes over up to as many empty levels that are spread over fewer than ten atoms.", "run_times": ["r²SCAN and HSE06 on the channel's crystal in our DFT code (8 atoms): 91 s on 16 vCPUs (AMD EPYC).", "melt, quench and vibrations of the glass with PET-MAD, 6 runs (99 atoms): 831 to 927 s each on 4 vCPUs (Intel Xeon).", "r²SCAN relaxation of the glass in our DFT code, 6 runs (99 atoms): 112 to 301 s each on 16 vCPUs (AMD EPYC, Intel Xeon).", "levels of the glass in our DFT code, once with HSE06 and twice with dielectric-dependent PBE0, 6 runs (99 atoms): 342 to 863 s each on 16 vCPUs (AMD EPYC, Intel Xeon).", "melt and quench of the insulator on the channel with PET-MAD, 10 runs (232 atoms): 831 to 1,155 s each on 16 vCPUs (Intel Xeon).", "r²SCAN relaxation of the stack in our DFT code, 10 runs (232 atoms): 315 to 903 s each on 16 vCPUs (AMD EPYC, Intel Xeon)."]}